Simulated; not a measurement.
{"formula": "Au", "space_group": "R-3m", "property": "relaxed structure and formation energy", "method": {"name": "r²SCAN", "program": "dft", "known_error": "On elements in our tests, it missed measured volumes by 1.5% on average. Its competing phases and elements may have used any of our builds. Put on one zero, their energies agreed within 0.13 meV per atom in nine of ten, but about one magnetic run in fifty ended in another state."}, "notes": ["The values with spin–orbit coupling rest on a further run, with no atom moved. All the others leave it out.", "The hull is built from a list of measured and predicted phases of these elements, in the same method. Most of those were relaxed by a learned potential and then loosely by DFT, which in a few left the potential's cell as it was.", "In our tests the cohesive energies of 22 transition metals missed by 0.4 eV per atom on average, and a compound carries its elements' errors in proportion.", "The states at the Fermi level are averaged over about 0.1 eV.", "The formation energy is relative to fcc Au."], "values": {"formation_energy_eV_per_atom": 0.0, "energy_above_hull_meV_per_atom": 0, "cohesive_energy_eV_per_atom": 3.42, "band_gap_eV": 0.0, "states_at_fermi_level_per_eV_per_atom": 0.27, "unenhanced_sommerfeld_coefficient_mJ_per_K2_per_mol_of_atoms": 0.63, "density_g_per_cm3": 18.64, "volume_Å3_per_atom": 17.54, "magnetic_order": "none", "band_gap_with_spin_orbit_eV": 0.0, "states_at_fermi_level_with_spin_orbit_per_eV_per_atom": 0.28, "dimensions_of_bonding": 3, "is_polar": false, "nearest_neighbours_Å": {"Au–Au": 2.9}, "neighbours": {"Au": "12 Au (6 at 2.90 and 6 at 2.94 Å) [cuboctahedron]"}}, "measured": ["Measured at 293 K, in space group Fm-3m: a = 4.072 Å (Suh et al., Journal of Materials Science, 1988; COD 9013035). The relaxed volume is 3.9% larger. The relaxed crystal is less symmetric than the measured one: its cell's shape differs by strains of up to 1.3%.", "The measured cohesive energy is 3.83 eV per atom, with the zero-point energy taken out (quoted by Jana and Śmiga, arXiv:2611.38481, 2026).", "The measured positron lifetime in the perfect crystal is 117 ps (quoted by Zhang et al., arXiv:1505.00340, 2015).", "The measured positron lifetime in a vacancy of Au is 210 ps (quoted by Korhonen et al., Physical Review B, 1996).", "The measured bulk modulus is 172.5 GPa, at 300 K, by ultrasonic pulse-echo, on a single crystal (Chang and Himmel, UCRL-16697, 1966).", "The measured slope of the bulk modulus with pressure is 5.9, with the bulk modulus fixed at 167 GPa, by x-ray diffraction under pressure (quoted by Zurkowski et al., Scientific Reports, 2024).", "The measured isotropic shear modulus is 27.6 GPa, as a Voigt–Reuss–Hill average, from single-crystal elastic constants (assessed by Chen and Sundman, Acta Materialia, 2001).", "The measured isotropic Young's modulus is 79 GPa (quoted by Reischl et al., Scientific Reports, 2017).", "The measured isotropic Poisson's ratio is 0.423, as a Voigt–Reuss–Hill average, from single-crystal elastic constants (assessed by Chen and Sundman, Acta Materialia, 2001).", "The measured hardness is 0.245 GPa, a Vickers hardness (quoted by Temesi et al., Materials, 2024).", "The measured longitudinal speed of sound is 3.25 km/s (quoted by Marsh, LASL Shock Hugoniot Data, 1980).", "The measured transverse speed of sound is 1.19 km/s (quoted by Marsh, LASL Shock Hugoniot Data, 1980).", "The measured Debye temperature is 165 K, in the low-temperature limit (quoted by Chen and Sundman, Acta Materialia, 2001).", "The measured melting point is 1338 K (quoted by Naplekov and Yanovsky, arXiv:2508.06308, 2025).", "The measured heat capacity is 25.22 J/(K·mol of atoms), at 298 K, by isothermal calorimetry (Hawkins, thesis, 1970).", "The measured standard entropy is 47.69 J/(K·mol of atoms), at 298 K, from the measured heat capacity (Hawkins, thesis, 1970).", "The measured linear thermal expansion is 14.27 × 10⁻⁶/K, at 300 K (quoted by Pamato et al., Journal of Applied Crystallography, 2018).", "The measured Grüneisen parameter is 2.95, at room temperature, from the thermodynamic definition (quoted by Graf et al., arXiv:cond-mat/0307750, 2003).", "The measured resistivity is 2.21 μΩ cm, at 293 K (quoted by Wikipedia).", "The measured plasma energy is 9.03 eV, by Drude fit to optical constants (assessed by Ordal et al., Applied Optics, 1985).", "The measured Sommerfeld coefficient is 0.69 mJ/K² per mole of formula units, from the low-temperature heat capacity (quoted by Khuntia et al., arXiv:1809.08096, 2018).", "The measured work function is 5.13 eV, by ultraviolet photoemission, on a sputter-cleaned sample (Greczynski, arXiv:2405.10919, 2024).", "The measured change of volume on melting is 5.5% (quoted by Burakovsky et al., arXiv:cond-mat/0004011, 2000).", "The measured formation enthalpy of a vacancy is 0.92 eV, by differential dilatometry (quoted from Kraftmakher's compilation).", "A measured cohesive energy includes spin–orbit coupling, which usually lowers it, and which matters only with heavier elements. Zero-point motion, which a calculated one leaves out, lowers it too, unless that has been taken out.", "Measured on Au (Fm-3m): Sommerfeld coefficient 0.748 mJ/(K²·mol of atoms) (low-temperature specific heat).", "Measured on Au (Fm-3m): Sommerfeld coefficient 0.728 mJ/(K²·mol of atoms) (low-temperature heat capacity).", "Measured on Au (Fm-3m): Sommerfeld coefficient 0.73 mJ/(K²·mol of atoms) (ac calorimetry).", "Measured on Au (phase not stated): band gap 0 eV (a metal, no gap).", "Measured on Au (Fm-3m): band gap 0 eV (a metal, no gap).", "Measured on Au (Fm-3m): cohesive energy 88 kcal/mol (sublimation enthalpy).", "Measured on Au (Fm-3m): cohesive energy 3.81 eV per atom (0 K).", "Measured on Au (Fm-3m): cohesive energy 368 kJ/mol (heat of sublimation).", "Measured on Au (fc cubic, Fm-3m): density 19.3 g/cm³ (293 K).", "Measured on Au (native gold, Fm-3m): density 19.3 g/cm³.", "Measured on Au (ccp, Fm-3m): density 19.32 g/cm³ (293 K).", "Measured on Au (Fm-3m): volume 16.96 Å³/atom (diffraction).", "Measured on Au (Fm-3m): volume 16.88 Å³/atom (293 K, diffraction)."], "structure": {"cell": {"a": 2.898, "c": 7.237}, "sites": [["Au", "3a", 0, 0, 0]], "relaxed_in": "r²SCAN", "before_relaxation": {"source": "a calculated one from the Open Quantum Materials Database", "space_group": "R-3m", "cell": {"a": 3.092, "c": 6.485}, "sites": [["Au", "3a", 0, 0, 0]]}}, "notes_on_the_results": {"notes": ["DFT reaches this structure both by itself and after a learned potential has taken the relaxation's first steps. No distortion of lower symmetry was looked for, except any that an order of spins or orbitals brings, so the crystal may be unstable against one.", "The crystal's structure is within 0.1 Å of space group Fm-3m.", "Another structure of this formula, in space group P6_3/mmc, lies 3 meV per atom above the crystal, which counts as a tie, and has nearly the same volume.", "No lower state came from starting with parallel spins."]}, "run_times": {"relaxation_and_ground_state": ["The learned potential PET-MAD, first guess at the structure, which DFT may not use (1 atom): 12 s on 4 vCPUs (Intel Xeon).", "r²SCAN single point, 4 runs (1 atom): from 5 s (8×8×8 k-mesh, spin-polarised) to 8 s (15×15×15 k-mesh, spin-polarised, light settings) on 4 vCPUs (Intel Xeon), summing to 24 s.", "r²SCAN relaxation, 5 runs (1 atom): from 3 s (2,000 k-points, 3 steps) to 23 s (23×23×23 k-mesh, 5 steps) on 4 vCPUs, summing to 48 s.", "r²SCAN single point with band energies (1 atom, 14×14×14 k-mesh, bands at 1,075 k-points): 8 s on 4 vCPUs (Intel Xeon).", "r²SCAN single point with density of states (1 atom, 20×20×20 k-mesh): 8 s on 4 vCPUs (AMD EPYC).", "r²SCAN+SOC single point with density of states (1 atom, 20×20×20 k-mesh): 25 s on 4 vCPUs (Intel Xeon).", "Together these used 8.3 vCPU-minutes."]}}